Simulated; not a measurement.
{"formula": "CrSe2", "space_group": "P-3m1", "property": "optical response and colour of a metal", "method": {"name": "r²SCAN+rVV10", "program": "dft", "known_error": "In our tests on 21 metals, its reflectance near 633 nm missed the measured one by 4 percentage points in the median, but by 19 to 28 in copper, TiN and AuAl₂, and in an earlier test by 38 in VN."}, "notes": ["The spectrum is that of independent particles, without local fields or spin–orbit coupling. The free electrons' damping isn't calculated, but taken as 0.1 eV. The transitions between bands are smeared by 0.1 eV, and their lifetimes, which would smooth peaks and dips, are left out.", "A reflectance is a flat surface's at normal incidence, and the colour is that of its mirror reflection in daylight. They and ε are means over polarisations. The film is free-standing and has that mean ε, and the sunlight is AM1.5G. The sphere is far smaller than the wavelength, and a value for a range is a mean over photon energy. The dip is the lowest clear local minimum from 390 to 750 nm, and its place is only rough.", "These are the figures of the magnetic order that is given, and can change much with that order. The plasma energy and colour can be far off if the moments are false. Local fields would change ε most for light polarised perpendicular to its layers.", "The lowest plasmon is taken as the first energy at which ε₁ rises through zero with an ε₂ under 2, or under 5 if that zero is sharp. The strongest peak of energy loss can lie far higher. Over 8 eV ε₁ often grazes zero, so the plasmon can be many eV wide, and another zero could have counted. Its energy hasn't been tested against measurement.", "The remaining notes are on the crystal's structure and ground state.", "Without a U, r²SCAN+rVV10 can turn an insulating sulfide or selenide with moments into a metal, as r²SCAN did GaV₄S₈ in our tests, though most such metals had no gap in HSE06 either.", "r²SCAN+rVV10 can give a metal moments that are too large, or that the real one lacks, and can choose the wrong order.", "r²SCAN's large moments on Cr made several metals' volumes over 5% too large in our tests."], "caution": "The crystal's structure or ground state is in some doubt; see the notes after the results.", "structure": {"cell": {"a": 3.515, "c": 5.678}, "sites": [["Cr", "1a", 0, 0, 0], ["Se", "2d", "1/3", "2/3", 0.2527]], "relaxed_in": "r²SCAN+rVV10", "starting_structure": "a calculated one from the Open Quantum Materials Database"}, "values": {"unscreened_plasma_energy_of_free_electrons_eV": 3.98, "least_unscreened_plasma_energy_over_polarisations_eV": 3.27, "polarisation_of_plasmon_and_onset": "across c", "lowest_plasmon_eV": 20.71, "interband_onset_eV": null, "reflectance_percent": {"450 nm": 37, "550 nm": 32, "633 nm": 28, "650 nm": 28}, "permittivity_at_633_nm": {"ε1": 4.9, "ε2": 6.5}, "dip_in_reflectance": {"wavelength_nm": 700, "reflectance_percent": 28}, "interband_ε2": {"0.5 eV": 18, "0.75 eV": 11, "1 eV": 14, "1.25 eV": 16, "1.5 eV": 8.0, "2 eV": 6.6, "3 eV": 10, "5 eV": 7.9}, "colour_CIELAB": {"L*": 63, "a*": 0, "b*": -6, "C*": 6}, "sunlight_absorbed_by_an_opaque_piece_percent": 56, "daylight_through_a_10_nm_film_percent": 46, "width_of_hyperbolic_range_eV": 0.0, "absorption_of_a_small_sphere_in_water_um2_per_um3": {"400 to 700 nm": 15, "700 to 1350 nm": 12}, "mean_interband_ε2_from_800_to_2500_nm": 13}, "ground_state": {"method": "r²SCAN+rVV10", "program": "dft", "energy_above_hull_meV_per_atom": 43, "magnetic_order": "ferromagnetic"}, "notes_on_the_results": {"notes": ["The free electrons' plasma energy is 3.98 eV (4.3 across c and 3.3 along c). The plasmon is given for light polarised across c, where the crystal conducts best. That polarisation's ε₁ first rises through zero at 1.66 eV, but with an ε₂ of 6.6 that is too damped to count as a plasmon. The lowest zero that is sharp, or has little loss, is the plasmon at 20.71 eV.", "Up to 8 eV, the mean ε₂ of the transitions between bands has local peaks of 16 at 1.2 eV and 11 at 2.9 eV. For light polarised across c, the ε₂ of the transitions between bands is already over 1 at 0.3 eV, the lowest energy that is looked at, so no onset is given. A clear window, in which it stays under 1 just above the plasmon, is looked for only where the plasmon lies under 5 eV.", "Between 0.5 and 5 eV, a small sphere of it in water absorbs with its most prominent peak at 1.58 eV, where its cross-section for each volume is 22 μm² per μm³ and ε is −2.0 + 7.5i for the polarisation that absorbs most. By 5 eV that cross-section has risen further, to 58. The sphere's plasmon needs ε₁ near −3.5 and a small ε₂.", "From 4.19 eV to 5.08 eV, ε₁ is negative for one polarisation and positive for another, and that is the widest of several such stretches. But to count as hyperbolic it has to be larger in size than ε₂ in both, and no such range is 0.05 eV wide. Within that stretch it comes nearest at 4.52 eV, where ε is −1.2 + 7.7i across c and 3.1 + 11i along c.", "The remaining notes are on the crystal's structure and ground state.", "The crystal's relaxation moved far from the starting structure.", "The crystal's relaxation began in space group C2/m with 3 atoms in the primitive cell, and ended within 0.03 Å of the higher symmetry of space group P-3m1."]}, "run_times": {"this_property": ["r²SCAN+rVV10 single point with independent-particle optics (3 atoms, 3,840 k-points, 1,920-point k-mesh for the optics, 49 bands, k·p interpolation between the k-points, spin-polarised): 22 s on 16 vCPUs (AMD EPYC)."]}}